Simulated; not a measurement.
{"material": "amorphous SiO₂/largely crystalline HfO₂ with an oxide layer of 75% Zr and 25% Dy", "family": "dipole layers between amorphous silica and largely crystalline hafnia", "design": {"dopant": "Dy", "codopant": "Zr", "share": 75}, "added_cations_1e14_per_cm2": {"Dy": 1.81, "Zr": 5.44}, "method": "Learned potentials made this structure. NEP89 quenched the two films, and PET-MAD relaxed them, and then, with every mass set to 25 u, melted the middle of the stack at 5000 K, held it at 3200 K for 4.5 ps, cooled it to 1400 K in 9 ps and then to 100 K, and relaxed it. r²SCAN in our DFT code at 500 eV (PAW, Γ point, dipole correction) then relaxed it for up to 12 steps, towards 0.12 eV/Å. Atoms tagged 0 stayed where the potentials put them, and those tagged 2 moved as one body. The undoped stacks' and crystalline oxides' values were calculated beforehand in our DFT code, with the same PAW files. A threshold shift is the vacuum step of a blank, which is the same stack with a layer of HfO₂, less this stack's. The learned potential is poor for open 4f shells, so it melted Y in place of Dy, and only the DFT relaxation tells the two apart. There Dy is trivalent, with its 4f electrons held in the core, so their levels are left out of the gap.", "check_against_measurements": "This method missed its check: for six elements, differences between mean shifts were 0.32 V off, where 0.25 was allowed and predicting no change gives 0.44. That supports a large change's direction, and not its size. The other quantities are unchecked. Measured with Dy alone, in other stacks: about −0.25 V from a 1 nm cap, of which an unknown share reached the interface (Van Elshocht et al., Journal of Vacuum Science and Technology B 27, 209, 2009). No measured shift was compared for Zr.", "limits": "There is no silicon channel, gate metal or fixed charge, and the layer was put at the interface by hand. The potentials have no explicit long-range electrostatics. PET-MAD's energies favour large dipoles more than r²SCAN's do, so it probably exaggerates differences between layers. The slab's free faces can set its gap. The melt's height is fixed by an assumed volume for each oxide, which the added thickness mostly repeats.", "note": "This is one small glass. Its step scatters from glass to glass by 0.6 to 1.2 V, depending on the layer, so only the mean of many is a prediction. A state's shares are as our DFT code divides it among the atoms, and another division would give other shares.", "caution": "Some of these results are doubtful; see the notes after them.", "zero_of_the_shifts": "The blank only adds HfO₂ to HfO₂, which should shift nothing, yet its vacuum step lies 0.26 ± 0.05 V from that of the stack with no layer, for an unknown cause. So the zero of these shifts is unsure by about that much, and those from the blank were mostly more negative than the measured ones. This layer's mean shift is negative from the blank and positive from the stack with no layer, so the calculation doesn't show which way it moves a threshold.", "threshold_shift_of_all_cells_V": {"mean": -0.199, "standard_error": 0.063, "cells": 128, "mean_from_the_stack_with_no_layer": 0.065}, "r2SCAN": {"vacuum_step_hafnia_less_silica_eV": -1.84, "slab_gap_eV": 3.83, "highest_filled_state_shares": {"Si": 0.03, "O": 0.95, "Hf": 0.0, "Zr": 0.0, "Dy": 0.01}, "lowest_empty_state_shares": {"Si": 0.0, "O": 0.42, "Hf": 0.5, "Zr": 0.07, "Dy": 0.0}, "threshold_shift_V": 0.332, "largest_force_left_eV_per_angstrom": 0.109, "dopants": {"Dy": {"effective_coordination_number": 4.43, "oxygen_bond_angstrom": 2.209, "share_of_its_oxygens_on_Si": 0.8, "share_of_its_oxygens_on_Hf": 0.2}, "Zr": {"effective_coordination_number": 4.7, "oxygen_bond_angstrom": 2.048, "share_of_its_oxygens_on_Si": 0.42, "share_of_its_oxygens_on_Hf": 0.46}}, "Si_O_Si_bridges": 40, "oxygens_on_one_Si": 16, "O_O_bonds": 0}, "structure_from_the_learned_potentials": {"cell_angstrom": [10.5, 10.5, 29.0], "elements": "Si O O O O O O Si O Si O O Si O Si Si O O O O O O O Si O Si Si Si O Si O O Si O Si O O O Si Si O O O O O O Si Si O O O O O O Si Si O O O O O Si Si O O O O Si O Si O Si O Hf Hf O Hf Hf Hf O O Hf Hf O O Hf Hf O Hf O O O O O O O Hf O Hf Hf O O O Hf O O O O O O Hf O O Hf O O O Hf O O O Hf O O O Hf O Hf O O O O O O O Hf Hf O Hf Hf O O O O Zr O Dy O O Zr O O O O O Zr O Dy Zr O O O Zr O O O Zr", "tags": "00010101010100010110011010101001110000010110100111100011001011001011111012222121222122121121212221111221221122111111122222211221112121211221211111111111111111111111111", "positions_angstrom": [[4.192, 7.309, 6.147], [10.113, 2.678, 6.823], [5.676, 0.878, 5.025], [3.649, 5.176, 12.388], [7.445, 2.252, 6.531], [4.844, 5.213, 14.655], [2.158, 2.069, 6.302], [6.196, 4.474, 14.062], [2.629, 6.923, 5.92], [1.374, 1.1, 12.134], [1.363, 6.406, 8.248], [2.37, 8.506, 9.527], [7.486, 5.762, 8.482], [6.693, 7.176, 8.368], [5.198, 10.013, 5.844], [8.569, 0.264, 9.669], [8.448, 8.192, 6.281], [7.651, 5.352, 10.028], [0.102, 5.147, 15.894], [10.499, 6.681, 5.88], [5.989, 3.708, 5.157], [3.527, 3.654, 10.18], [0.216, 7.731, 10.545], [3.377, 1.341, 7.097], [9.551, 8.959, 12.581], [1.363, 6.176, 6.62], [10.499, 9.158, 11.311], [5.959, 2.256, 5.908], [2.244, 1.597, 13.328], [1.162, 3.162, 6.983], [6.44, 9.789, 6.866], [8.97, 3.97, 11.838], [1.504, 7.186, 9.675], [9.995, 10.303, 10.279], [8.837, 1.728, 7.128], [5.156, 6.067, 5.788], [8.263, 9.516, 8.684], [6.666, 4.734, 7.528], [5.213, 7.354, 8.985], [9.482, 2.784, 12.835], [4.788, 8.552, 5.241], [6.567, 3.185, 10.996], [4.704, 6.008, 9.866], [4.737, 2.256, 7.008], [7.488, 0.512, 10.809], [1.644, 3.34, 8.539], [6.424, 5.077, 5.934], [5.224, 9.855, 13.466], [4.422, 8.947, 16.606], [8.2, 1.923, 13.31], [10.428, 1.772, 12.004], [8.926, 6.031, 7.798], [8.643, 1.626, 8.736], [3.774, 10.405, 6.514], [3.556, 5.227, 10.746], [7.485, 4.468, 11.369], [4.245, 7.67, 7.745], [7.83, 5.786, 5.433], [5.146, 8.632, 9.957], [1.404, 4.589, 6.297], [10.378, 3.406, 14.006], [0.821, 3.896, 15.216], [8.938, 6.659, 6.288], [8.978, 0.225, 6.516], [7.523, 9.587, 16.338], [2.813, 1.052, 8.595], [2.15, 5.986, 10.562], [2.554, 2.506, 9.562], [2.186, 1.553, 10.786], [3.359, 5.428, 13.993], [6.761, 5.164, 12.663], [8.029, 9.513, 7.073], [2.689, 6.768, 14.541], [9.601, 1.509, 23.548], [4.354, 9.342, 22.447], [0.855, 7.903, 23.972], [6.102, 1.507, 23.549], [0.842, 3.104, 18.532], [9.601, 6.758, 23.547], [4.31, 9.62, 20.337], [2.603, 8.226, 22.155], [7.851, 9.345, 22.45], [2.603, 6.755, 23.544], [4.303, 4.362, 20.297], [0.849, 5.462, 23.914], [0.852, 4.092, 22.446], [9.534, 5.826, 19.787], [7.847, 5.465, 23.92], [2.58, 0.588, 19.91], [0.796, 9.604, 20.304], [7.853, 2.657, 23.974], [7.212, 6.812, 17.296], [6.103, 2.978, 22.159], [2.513, 9.733, 18.457], [7.854, 7.906, 23.975], [4.352, 7.903, 23.973], [7.851, 4.095, 22.448], [2.627, 4.374, 18.258], [7.97, 8.41, 18.151], [6.248, 0.388, 19.891], [7.965, 9.603, 20.147], [2.602, 2.975, 22.153], [4.35, 2.654, 23.973], [4.127, 8.48, 18.618], [7.848, 0.216, 23.923], [9.59, 0.256, 21.963], [8.885, 7.402, 15.056], [4.582, 6.83, 19.699], [0.855, 2.654, 23.972], [2.598, 0.251, 21.962], [2.612, 5.714, 19.766], [7.743, 6.892, 19.839], [9.342, 4.484, 18.219], [4.232, 3.04, 18.423], [9.863, 0.077, 15.012], [6.745, 9.337, 13.43], [2.421, 0.178, 15.495], [0.853, 9.342, 22.446], [9.601, 8.23, 22.159], [6.098, 0.254, 21.963], [0.849, 0.212, 23.916], [4.352, 4.093, 22.446], [2.599, 5.501, 21.961], [0.809, 1.688, 20.13], [6.109, 4.088, 18.404], [6.103, 6.755, 23.548], [6.096, 5.504, 21.961], [6.158, 5.578, 19.845], [2.447, 1.887, 18.342], [9.854, 9.8, 18.133], [4.353, 0.212, 23.918], [9.652, 1.896, 18.229], [6.103, 8.228, 22.159], [4.51, 1.59, 19.809], [9.59, 5.505, 21.962], [5.84, 0.09, 16.659], [9.654, 0.481, 19.845], [9.602, 2.979, 22.159], [2.602, 1.506, 23.546], [0.864, 8.325, 18.546], [4.352, 5.461, 23.917], [0.824, 6.857, 20.025], [7.883, 4.349, 20.334], [0.814, 4.371, 20.179], [7.9, 2.984, 18.717], [9.674, 7.182, 18.108], [3.67, 2.072, 14.781], [1.396, 9.941, 11.891], [1.101, 8.733, 16.451], [2.857, 8.638, 15.343], [4.646, 1.979, 16.777], [3.964, 8.898, 13.608], [4.934, 0.348, 12.174], [7.908, 1.677, 20.255], [5.265, 0.41, 14.741], [8.567, 9.164, 14.3], [7.396, 4.641, 15.168], [3.55, 9.882, 10.458], [0.629, 0.313, 16.368], [2.392, 4.176, 14.615], [6.742, 1.322, 18.075], [1.004, 2.661, 16.302], [6.589, 1.639, 12.171], [5.629, 2.963, 13.728], [2.583, 7.171, 18.25], [6.025, 9.38, 18.467], [8.662, 5.845, 16.183]]}, "structure_after_r2SCAN": {"cell_angstrom": [10.5, 10.5, 29.0], "elements": "Si O O O O O O Si O Si O O Si O Si Si O O O O O O O Si O Si Si Si O Si O O Si O Si O O O Si Si O O O O O O Si Si O O O O O O Si Si O O O O O Si Si O O O O Si O Si O Si O Hf Hf O Hf Hf Hf O O Hf Hf O O Hf Hf O Hf O O O O O O O Hf O Hf Hf O O O Hf O O O O O O Hf O O Hf O O O Hf O O O Hf O O O Hf O Hf O O O O O O O Hf Hf O Hf Hf O O O O Zr O Dy O O Zr O O O O O Zr O Dy Zr O O O Zr O O O Zr", "tags": "00010101010100010110011010101001110000010110100111100011001011001011111012222121222122121121212221111221221122111111122222211221112121211221211111111111111111111111111", "positions_angstrom": [[4.192, 7.309, 6.147], [10.113, 2.678, 6.823], [5.676, 0.878, 5.025], [3.859, 5.094, 12.286], [7.445, 2.252, 6.531], [5.033, 5.236, 14.585], [2.158, 2.069, 6.302], [6.332, 4.377, 14.039], [2.629, 6.923, 5.92], [1.352, 0.988, 12.084], [1.363, 6.406, 8.248], [2.491, 8.317, 9.672], [7.486, 5.762, 8.482], [6.693, 7.176, 8.368], [5.198, 10.013, 5.844], [8.65, 0.251, 9.656], [8.448, 8.192, 6.281], [7.676, 5.35, 10.022], [0.334, 5.032, 15.729], [10.499, 6.681, 5.88], [5.989, 3.708, 5.157], [3.608, 3.549, 10.129], [0.241, 7.614, 10.496], [3.377, 1.341, 7.097], [9.583, 8.831, 12.448], [1.363, 6.176, 6.62], [10.555, 9.066, 11.203], [5.959, 2.256, 5.908], [2.296, 1.484, 13.222], [1.162, 3.162, 6.983], [6.44, 9.789, 6.866], [9.087, 3.845, 11.656], [1.557, 7.044, 9.712], [10.108, 10.219, 10.151], [8.837, 1.728, 7.128], [5.156, 6.067, 5.788], [8.263, 9.516, 8.684], [6.666, 4.734, 7.528], [5.213, 7.354, 8.985], [9.536, 2.729, 12.757], [4.788, 8.552, 5.241], [6.608, 3.151, 10.957], [4.71, 5.974, 9.797], [4.737, 2.256, 7.008], [7.696, 0.519, 10.904], [1.644, 3.34, 8.539], [6.424, 5.077, 5.934], [5.338, 9.697, 13.211], [4.628, 8.777, 16.3], [8.2, 2.062, 13.365], [10.35, 1.52, 12.078], [8.926, 6.031, 7.798], [8.643, 1.626, 8.736], [3.774, 10.405, 6.514], [3.624, 5.127, 10.671], [7.587, 4.396, 11.31], [4.245, 7.67, 7.745], [7.83, 5.786, 5.433], [5.197, 8.621, 9.966], [1.404, 4.589, 6.297], [10.555, 3.418, 13.785], [1.037, 3.798, 15.0], [8.938, 6.659, 6.288], [8.978, 0.225, 6.516], [7.708, 9.28, 16.138], [2.813, 1.052, 8.595], [2.157, 5.784, 10.55], [2.537, 2.482, 9.545], [2.039, 1.568, 10.732], [3.56, 5.343, 13.872], [6.963, 5.055, 12.672], [8.029, 9.513, 7.073], [2.812, 6.666, 14.35], [9.877, 1.279, 23.215], [4.629, 9.112, 22.114], [1.13, 7.673, 23.638], [6.378, 1.277, 23.215], [1.114, 2.881, 18.233], [9.877, 6.528, 23.214], [4.539, 9.386, 20.009], [2.879, 7.996, 21.821], [8.127, 9.115, 22.117], [2.878, 6.525, 23.211], [4.57, 4.136, 19.946], [1.124, 5.233, 23.58], [1.128, 3.862, 22.112], [9.825, 5.576, 19.519], [8.123, 5.235, 23.587], [2.831, 0.34, 19.585], [1.05, 9.368, 19.971], [8.129, 2.427, 23.641], [7.284, 6.41, 17.468], [6.378, 2.748, 21.826], [2.741, 9.485, 18.134], [8.129, 7.677, 23.642], [4.627, 7.674, 23.64], [8.126, 3.865, 22.115], [2.887, 4.158, 17.927], [8.176, 8.186, 18.013], [6.486, 0.184, 19.579], [8.204, 9.373, 19.835], [2.878, 2.745, 21.82], [4.626, 2.424, 23.64], [4.364, 8.242, 18.299], [8.123, -0.014, 23.59], [9.866, 0.026, 21.63], [8.913, 7.112, 14.944], [4.844, 6.59, 19.368], [1.13, 2.424, 23.639], [2.873, 0.021, 21.629], [2.912, 5.488, 19.436], [8.126, 6.722, 19.757], [9.63, 4.203, 17.934], [4.496, 2.838, 18.191], [9.893, -0.116, 14.82], [6.784, 9.005, 13.279], [2.522, 0.042, 15.341], [1.128, 9.112, 22.113], [9.876, 8.0, 21.826], [6.373, 0.025, 21.63], [1.124, -0.017, 23.582], [4.628, 3.863, 22.112], [2.874, 5.271, 21.628], [1.05, 1.457, 19.812], [6.395, 3.786, 18.084], [6.378, 6.526, 23.214], [6.372, 5.274, 21.628], [6.533, 5.452, 19.363], [2.72, 1.679, 18.068], [10.015, 9.513, 17.872], [4.628, -0.017, 23.585], [9.962, 1.586, 17.841], [6.379, 7.998, 21.826], [4.773, 1.355, 19.534], [9.865, 5.275, 21.629], [6.044, -0.12, 16.368], [9.917, 0.251, 19.537], [9.877, 2.75, 21.826], [2.878, 1.276, 23.212], [1.094, 8.071, 18.214], [4.627, 5.232, 23.584], [1.091, 6.622, 19.691], [8.146, 4.128, 19.982], [1.098, 4.138, 19.874], [8.163, 2.727, 18.38], [9.85, 6.912, 17.8], [3.738, 1.901, 14.682], [1.434, 9.84, 11.823], [1.205, 8.555, 16.163], [2.985, 8.539, 15.1], [4.894, 1.693, 16.576], [3.987, 8.86, 13.32], [5.091, 0.254, 11.971], [8.185, 1.448, 19.935], [5.453, 0.28, 14.466], [8.607, 8.882, 14.159], [7.525, 4.432, 15.168], [3.581, 9.851, 10.425], [0.667, 0.139, 16.153], [2.616, 4.067, 14.464], [7.047, 1.052, 17.763], [1.227, 2.52, 16.027], [6.645, 1.64, 12.165], [5.642, 2.923, 13.691], [2.824, 6.942, 17.91], [6.243, 9.157, 18.195], [8.893, 5.584, 16.104]]}, "notes_on_the_results": {"known_limit": "Where our DFT code holds a lanthanide's 4f shell in the core, it uses pslibrary's PAW files with an added f projector. That projector was set by agreement with VASP, so a repeat in VASP isn't wholly independent. "}, "run_times": ["melt and quench of 2 cells with the learned potential PET-MAD, 64 runs (167 atoms): 2,020 to 5,222 s each on 4 vCPUs (AMD EPYC, Intel Xeon).", "r²SCAN relaxation in our DFT code, 128 runs (167 atoms): 122 to 805 s each on 16 vCPUs (AMD EPYC, Intel Xeon).", "HSE06 single point in our DFT code, 4 runs (167 atoms): 458 to 646 s each on 16 vCPUs (AMD EPYC)."]}